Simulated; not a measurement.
{"formula": "NaClO3", "space_group": "P2_13", "property": "relaxed structure and ground state", "method": {"name": "BLYP", "program": "dft", "in_general": "The crystal is relaxed with density functional theory in a plane-wave PAW code, using BLYP, a GGA functional, with spin. DFT starts from a learned potential's guess (PET-MAD or PET-OMat) where that lies near the starting structure, and from the starting structure too where the guess goes far. A few collinear magnetic orders are tried wherever a moment survives, and the relaxation keeps the starting symmetry unless such an order lowers it. All this is at 0 K, for perfectly ordered crystals, without zero-point energy, spin–orbit coupling, a Hubbard U or long-range dispersion forces."}, "structure": {"cell": {"a": 6.768}, "sites": [["Na", "4a", 0.0678, 0.0678, 0.0678], ["Cl", "4a", 0.4195, 0.4195, 0.4195], ["O", "12b", 0.0021, 0.1946, 0.404]], "relaxed_in": "BLYP", "starting_structure": "a measured one from the Crystallography Open Database", "before_relaxation": {"space_group": "P2_13", "cell": {"a": 6.57}, "sites": [["Na", "4a", 0.064, 0.064, 0.064], ["Cl", "4a", 0.417, 0.417, 0.417], ["O", "12b", 0, 0.197, 0.408]]}}, "values": {"volume_Å3_per_atom": 15.5, "density_g_per_cm3": 2.28, "formation_energy_eV_per_atom": -0.583, "band_gap_eV": 5.45, "least_direct_gap_eV": 5.45, "magnetic_order": "none"}, "measured": ["Measured at an unlisted temperature: a = 6.570 Å (Zeitschrift für Kristallographie 71, 517, 1929; COD 1010216). Cells that old were often given in kX units, and so may be 0.2% too short. The relaxed volume is 9.3% larger. In the measured cell, the relaxed fractional coordinates put every atom within 0.05 Å of its measured place."], "notes_on_the_results": {"notes": ["Relaxed NaClO₃: space group P2_13, 20 atoms in the primitive cell, 15.50 Å³ per atom, 2.28 g/cm³", "Neighbours: Na has 6 O (3 at 2.47 and 3 at 2.58 Å) [NaO₆ octahedron, angles 85 to 104°]. Cl has 3 O at 1.53 Å. O has 1 Cl at 1.53 Å and 2 Na at 2.47 and 2.58 Å.", "Formation energy: −0.583 eV per atom, from bcc Na (space group Im-3m), Cl₂ molecules and O₂ molecules.", "Magnetism: no moments survive from a start with parallel spins.", "Band gap (BLYP): 5.45 eV, direct, at a point near k = (0.38, 0, 0). The valence bands are as high at X, to within 0.01 eV. Here k is in the reciprocal axes of the conventional cell."]}, "run_times": {"this_calculation": ["BLYP single point, 2 runs (20 atoms): 7 s (128 k-points) and 8 s (32 k-points, spin-polarised) on 4 vCPUs (AMD EPYC).", "BLYP relaxation (20 atoms, 32 k-points, 8 steps): 30 s on 4 vCPUs (AMD EPYC).", "BLYP single point with band energies, 2 runs (20 atoms, 32 k-points): 8 s (bands at 13 k-points) and 18 s (bands at 33 k-points) on 4 vCPUs (AMD EPYC).", "Together these used 4.7 vCPU-minutes."]}}